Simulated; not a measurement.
{"formula": "BiICl4", "space_group": "C2/c", "property": "relaxed structure and formation energy", "method": {"name": "r²SCAN+rVV10", "program": "dft", "known_error": "On layered crystals in our tests, it missed measured formation enthalpies by 0.08 eV per atom and volumes by 1.9% on average. Its competing phases and elements may have used any of our builds. Put on one zero, their energies agreed within 0.13 meV per atom in nine of ten, but about one magnetic run in fifty ended in another state."}, "notes": ["A learned potential took the relaxation's first steps, and DFT finished it. No distortion of lower symmetry was looked for, except any that an order of spins or orbitals brings, so the crystal may be unstable against one.", "The values with spin–orbit coupling rest on a further run, with no atom moved. All the others leave it out. In our tests on four compounds of Pb, formation energies lay 0.12 eV per atom below measured enthalpies on average without the coupling, and 0.03 below with it.", "The hull is built from a list of measured and predicted phases of these elements, in the same method. Most of those were relaxed by a learned potential and then loosely by DFT, which in a few left the potential's cell as it was.", "Without spin–orbit coupling, which lowers free atoms of Tl, Pb, Bi and Po, the cohesive energy is too high.", "A label such as Cl1 counts that element's sites, in the structure's order.", "The formation energy is relative to rhombohedral Bi, solid I₂ and Cl₂ molecules.", "The gap of a halide in r²SCAN+rVV10 is typically 25 to 35% too narrow, by our tests.", "With spin–orbit coupling a gap in r²SCAN+rVV10 is usually too narrow, so it needn't be nearer the real one than the gap without."], "caution": "Some of these results are doubtful; see the notes after them.", "values": {"formation_energy_eV_per_atom": -0.848, "energy_above_hull_meV_per_atom": 56, "cohesive_energy_eV_per_atom": 2.39, "band_gap_eV": 2.5, "gap_is_direct": false, "least_direct_gap_eV": 2.63, "density_g_per_cm3": 4.02, "volume_Å3_per_atom": 32.88, "magnetic_order": "none", "formation_energy_with_spin_orbit_eV_per_atom": -0.778, "band_gap_with_spin_orbit_eV": 1.87, "least_direct_gap_with_spin_orbit_eV": 1.96, "dimensions_of_bonding": 2, "is_polar": false, "nearest_neighbours_Å": {"I–Cl": 2.57, "Bi–Cl": 2.64}, "neighbours": {"Bi": "6 Cl (2 at 2.64, 2 at 2.77 and 2 at 2.85 Å)", "I": "2 Cl at 2.57 Å (177° apart)", "Cl1": "2 Bi at 2.64 and 2.77 Å (100° apart)", "Cl2": "1 I at 2.57 Å and 1 Bi at 2.85 Å (I–Cl–Bi 84°)"}, "lowest_mixture_of_other_formulas": [{"formula": "BiCl3", "space_group": "Cmc2_1", "share_of_atoms": 0.667, "formation_energy_eV_per_atom": -1.23, "structure_is_from": "our own calculations"}, {"formula": "ICl", "space_group": "P2_1/c", "share_of_atoms": 0.333, "formation_energy_eV_per_atom": -0.251, "structure_is_from": "the Materials Project"}], "energy_above_that_mixture_meV_per_atom": 56}, "structure": {"cell": {"a": 5.983, "b": 19.847, "c": 6.654, "beta": 92.77}, "sites": [["Bi", "4e", 0, 0.0621, 0.25], ["I", "4e", 0, 0.6653, 0.25], ["Cl", "8f", 0.2544, 0.0319, 0.5969], ["Cl", "8f", 0.1699, 0.1616, -0.0109]], "relaxed_in": "r²SCAN+rVV10", "before_relaxation": {"source": "a calculated one from the Alexandria database", "space_group": "C2/c", "cell": {"a": 8.043, "b": 19.14, "c": 7.053, "beta": 94.55}, "sites": [["Bi", "4e", 0, 0.0547, 0.25], ["I", "4e", 0, 0.6554, 0.25], ["Cl", "8f", 0.1916, 0.0452, 0.5883], ["Cl", "8f", 0.193, 0.1601, 0.1145]]}}, "notes_on_the_results": {"notes": ["The crystal's relaxation moved far from the starting structure.", "Through its 6 Cl, Bi shares edges with 2 Bi. That count leaves out I.", "The strongest bonds, judged by their lengths, form layers, and the shortest contact between those is Cl–Cl at 3.64 Å.", "No moments survive from a start with parallel spins.", "The band gap is indirect, from the zone-boundary point k = (0, 1, 0) to a point near k = (0.33, 1, 0.13). The least direct gap lies at a point near k = (0.42, 0.96, 0.05). Here k is in the reciprocal axes of the conventional cell."]}, "run_times": {"relaxation_and_ground_state": ["The learned potential PET-MAD, first guess at the structure, which DFT may not use (12 atoms): 11 s on 4 vCPUs (AMD EPYC).", "r²SCAN+rVV10 single point, 2 runs (12 atoms): 14 s (15 k-points) and 29 s (24 k-points, spin-polarised) on 4 vCPUs (Intel Xeon).", "r²SCAN+rVV10 relaxation, 3 runs (12 atoms): from 8 s (108 k-points, 2 steps) to 17 s (36 k-points, 6 steps) on 16 vCPUs, summing to 40 s.", "r²SCAN+rVV10 single point with band energies, 3 runs (12 atoms, 36 k-points): from 8 s (bands at 35 k-points) to 16 s (bands at 24 k-points) on 16 vCPUs (Intel Xeon), summing to 36 s.", "r²SCAN+rVV10+SOC single point with band energies, 2 runs (12 atoms, 15 k-points): 12 s (bands at 14 k-points) and 16 s (with a search for the band edges over many further k-points) on 16 vCPUs (Intel Xeon).", "Together these used 31 vCPU-minutes."]}}